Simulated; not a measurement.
{"formula": "Sn3MoF9", "space_group": "Cc", "property": "magnetic ground state among collinear orders", "method": {"name": "r²SCAN+U (U = 2.7 eV on Mo)", "program": "dft", "known_error": "On oxides and halides with a U in our tests, it told rightly whether a magnet has a net moment or is an antiferromagnet in 158 of 184, missed measured ordered moments by 0.3 μB on average, and gave an order to 10 of 11 that really have none. Its competing phases and elements may have used any of our builds. Put on one zero, their energies agreed within 0.13 meV per atom in nine of ten, but about one magnetic run in fifty ended in another state."}, "notes": ["The moments are spins alone, and a site's is that within a sphere whose radius is about 0.4 of its atom's shortest bond. That holds only a third to three quarters of a 4d or 5d ion's spin.", "The values with spin–orbit coupling rest on a further run, with no atom moved and the spins started along c. All the others leave it out.", "The gap in r²SCAN+U may be too narrow, but a U on Mo or W can also open a gap in a crystal that is really a metal."], "caution": "Some of these results are doubtful; see the notes after them.", "values": {"magnetic_order": "ferromagnetic", "kind_of_order_is_decided_in_this_method": false, "net_moment_μB_per_formula_unit": 3.0, "magnetisation_T": 0.14, "site_moments_μB": {"Mo": 1.76}, "with_spin_orbit": {"sizes_of_spin_moments_μB": {"Mo": 1.76}, "net_spin_moment_μB_per_formula_unit": 3.0}, "without_it_on_the_same_k_points": {"sizes_of_spin_moments_μB": {"Mo": 1.76}, "net_spin_moment_μB_per_formula_unit": 3.0}, "list_of_orders": [{"order": "parallel spins", "energy_meV_per_magnetic_atom": 0}, {"order": "spins opposed in half of the Mo–Mo pairs at 6.29 Å and none at 6.92 Å", "energy_meV_per_magnetic_atom": 0.0}, {"order": "spins opposed in half of the Mo–Mo pairs at 6.29 Å and half at 6.92 Å", "energy_meV_per_magnetic_atom": 0.0}, {"order": "spins opposed in all of the Mo–Mo pairs at 6.29 Å and none at 6.92 Å", "energy_meV_per_magnetic_atom": 0.1}]}, "structure": {"cell": {"a": 11.619, "b": 7.524, "c": 12.498, "beta": 108.96}, "sites": [["Sn", "4a", 0, 0.2072, 0], ["Sn", "4a", 0.132, 0.1318, 0.3252], ["Sn", "4a", 0.4921, 0.1912, 1.0405], ["Mo", "4a", 0.3102, 0.5482, 0.678], ["F", "4a", 0.0386, 0.2693, 0.1743], ["F", "4a", 0.2006, 0.2767, 0.0618], ["F", "4a", 0.0737, 0.0518, 0.5492], ["F", "4a", 0.1605, 0.379, 0.6569], ["F", "4a", 0.2696, 0.3208, 0.3062], ["F", "4a", 0.3558, 0.4286, 0.548], ["F", "4a", 0.4617, 0.2962, 0.1964], ["F", "4a", 0.6008, 0.1644, 0.9224], ["F", "4a", 0.4302, 0.3994, 0.8066]], "relaxed_in": "r²SCAN+U (U = 2.7 eV on Mo)", "starting_structure": "a calculated one from the Alexandria database"}, "ground_state": {"method": "r²SCAN+U", "program": "dft", "energy_above_hull_meV_per_atom": 38}, "notes_on_the_results": {"notes": ["By their coarse meshes of k-points, the list's energies can be several meV off.", "The lowest orders that were compared lie within 1 meV per magnetic atom of each other, so in this method the crystal would order only below about 10 K, if at all, unless other pairs of spins couple more strongly.", "The crystal's relaxation moved far from the starting structure.", "The magnetic order is undecided, since the lowest states are too close to rank with confidence. One of them has opposed spins and no net moment, and the values are for another.", "This is the lowest state found from 13 collinear starts. The list's distances and energies, per Mo, are from rougher runs with fewer k-points, on the structure relaxed from parallel spins. In the rougher runs, an opposed order at +0.1 meV per Mo has a gap in r²SCAN+U that is 0.08 eV wider than parallel spins'. The list leaves out further states, from +0.1 up."]}}